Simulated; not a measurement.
{"conductor": "Nb (bcc)", "space_group": "Im-3m (229)", "shape": "a free-standing (110) film", "atoms_in_the_bare_cut's_repeat": "Nb5", "cover_on_the_upper_face": "N", "nominal_thickness_nm_at_r²SCAN's_lattice": 1.17, "series": ["The (110) films of Nb (bcc), with N on the upper face", "Covers on the 1.17 nm (110) film of Nb (bcc)"], "about": "The ballistic conductance counts the channels that are open along the current, with the atoms at rest. It's the most that this perfect periodic structure could pass, with ideal contacts, and isn't a resistivity: a real line conducts far less once it's longer than a mean free path, and roughness can scatter its surface's states most.", "method": "Plane-wave PAW DFT in VASP, in r²SCAN, PBEsol and RPBE, at 450 eV, with the datasets N and Nb_pv, about 13 Å of vacuum and no dipole correction. The structure is r²SCAN's, and in PBEsol and RPBE it's scaled evenly to that method's own bulk volume, without being relaxed again. The self-consistent run, which gives the work function, has a Gaussian smearing of 0.06 eV, and k-points that span 60 Å or more. In its fixed potential we took the bands and their slopes at 140 k-points in r²SCAN. Our own script then continued each level linearly across its cell of that mesh, found the chemical potential at 300 K, and averaged the number of open channels over the electrons' energies. The bulk's values are calculated likewise, along the same direction. The nominal thickness is that of a layer that holds the conductor's atoms at the bulk's mean volume for an atom. The adsorption energy is over the bare film and half of a molecule of N2, at 0 K and with no zero-point energy, so a negative one binds. 1 fΩ m² is 10⁻¹⁵ Ω m², and one quantum is 77.5 µS.", "structure_found_by": "It's a flat cut through the crystal. It keeps r²SCAN's bulk lattice along its plane, in the shortest repeat. PBEsol relaxed all its atoms, both as cut and from a shaken start with no symmetry. The shaken one ended no lower, to within 4 meV, so r²SCAN then relaxed the other. Longer repeats and other packings weren't searched, so it needn't be the lowest form, and a real film might reconstruct or break up. One N atom in each 2 of those repeats was then set on the upper face at 6 places in turn, and the whole film was shaken and relaxed in PBEsol. Those ended up to 0.00 eV apart, and r²SCAN relaxed the lowest, in any symmetry that it nearly had and that cost it no energy. Other coverages, other orders and starts beneath the face weren't tried. The cover has one atom in every 2 repeats of the bare film, or 6.4 per nm². It's perfectly ordered, so it changes the bands but scatters nothing. Its atoms lie 3.3 Å apart, in rows that are 4.7 Å apart and run at 55° to [1-1-1] and 0° to [001]. r²SCAN's relaxation has 0.1 eV of smearing, and k-points that span 40 Å or more. With those it also tried a start with parallel moments and one with mixed signs. The cell is 0.013 eV lower with moments, so it was relaxed again with them, and the other methods start from those. Each method's final run also started from larger moments, whose state is taken, with no further relaxation, if it's over 3 meV lower. Another magnetic order may be lower still.", "tests": "Our sums gave free electrons' exact conductance within 1% in one, two and three dimensions, but they can miscount at a node or a small gap, usually upwards, unless the mesh there is very fine. Several metals' bulk conductances are within about 1% of those that a second code, our DFT code, gave by another method, and CoSi's and CuAl2's within 3%. A finer mesh moved most tested bulks' by at most about 1%. In seven films, of Cu, Ru, Mo, NiAl, MoP, CoSi and NbAs, a cutoff of 600 eV, 5 Å more vacuum, denser k-points or a finer mesh for the bands moved r²SCAN's conductance by at most 1.1%, its excess energy by 0.4% and its work function by 0.03 eV (0.7%). ", "lab_check": "The conductance hasn't been checked against measurements. The work functions missed our check, on 24 clean faces of ten elements, in films of 1.5 nm or more, against Derry, Kern and Worth's recommended values (as arXiv:1902.07811 quotes them). On average r²SCAN's were 0.28 eV (5.9%) off, PBEsol's 0.20 eV (4.2%) and RPBE's 0.41 eV (8.7%), mostly too low, where our mark was 5%. Their changes between faces were 38 to 43% off, against a mark of 35%, though about 89% had the right sign.", "doubts": ["Some of these results are doubtful; see the notes after them."], "results": {"r²SCAN": {"ballistic_conductance_along": {"[1-1-1]": {"in_quanta_of_2e2_over_h_per_nm_of_width": 14.4, "per_area_of_the_cross_section_per_fOhm_m2": 0.953, "the_bulk's_per_fOhm_m2": 1.85, "over_the_bulk's": 0.515, "over_the_bare_film's": 0.7, "quanta_with_the_chemical_potential_shifted_by_eV": {"-0.2": 16.0, "-0.1": 15.1, "+0.1": 14.1, "+0.2": 14.7}, "percent_in_the_up_spin": 52, "conductivity_over_the_bulk's_if_all_states_had_one_lifetime": 0.34}, "[001]": {"in_quanta_of_2e2_over_h_per_nm_of_width": 18.3, "per_area_of_the_cross_section_per_fOhm_m2": 1.21, "the_bulk's_per_fOhm_m2": 1.91, "over_the_bulk's": 0.635, "over_the_bare_film's": 0.739, "quanta_with_the_chemical_potential_shifted_by_eV": {"-0.2": 20.5, "-0.1": 19.3, "+0.1": 17.7, "+0.2": 18.4}, "percent_in_the_up_spin": 52, "conductivity_over_the_bulk's_if_all_states_had_one_lifetime": 0.504}}, "density_of_states_at_the_chemical_potential_per_eV_and_atom_of_the_conductor": 1.09, "the_bulk's_density_of_states": 1.43, "mean_of_the_two_faces'_work_functions_eV": 4.55, "adsorption_energy_eV_per_atom": -2.0, "moments_in_the_atoms'_spheres_muB": {"least": 0.0, "most": 0.4, "sum": 0.44}}, "PBEsol": {"lengths_scaled_by": 0.9894, "ballistic_conductance_along": {"[1-1-1]": {"in_quanta_of_2e2_over_h_per_nm_of_width": 15.8, "per_area_of_the_cross_section_per_fOhm_m2": 1.06, "the_bulk's_per_fOhm_m2": 1.92, "over_the_bulk's": 0.551, "over_the_bare_film's": 0.762, "quanta_with_the_chemical_potential_shifted_by_eV": {"-0.2": 16.1, "-0.1": 16.7, "+0.1": 15.5, "+0.2": 15.1}, "conductivity_over_the_bulk's_if_all_states_had_one_lifetime": 0.354}, "[001]": {"in_quanta_of_2e2_over_h_per_nm_of_width": 19.8, "per_area_of_the_cross_section_per_fOhm_m2": 1.32, "the_bulk's_per_fOhm_m2": 1.98, "over_the_bulk's": 0.67, "over_the_bare_film's": 0.796, "quanta_with_the_chemical_potential_shifted_by_eV": {"-0.2": 20.3, "-0.1": 20.7, "+0.1": 19.2, "+0.2": 18.3}, "conductivity_over_the_bulk's_if_all_states_had_one_lifetime": 0.52}}, "density_of_states_at_the_chemical_potential_per_eV_and_atom_of_the_conductor": 1.19, "the_bulk's_density_of_states": 1.44, "mean_of_the_two_faces'_work_functions_eV": 4.61, "adsorption_energy_eV_per_atom": -1.86, "moments_in_the_atoms'_spheres_muB": "none"}, "RPBE": {"lengths_scaled_by": 1.0061, "ballistic_conductance_along": {"[1-1-1]": {"in_quanta_of_2e2_over_h_per_nm_of_width": 15.5, "per_area_of_the_cross_section_per_fOhm_m2": 1.02, "the_bulk's_per_fOhm_m2": 1.84, "over_the_bulk's": 0.553, "over_the_bare_film's": 0.755, "quanta_with_the_chemical_potential_shifted_by_eV": {"-0.2": 15.5, "-0.1": 15.9, "+0.1": 15.0, "+0.2": 14.7}, "conductivity_over_the_bulk's_if_all_states_had_one_lifetime": 0.348}, "[001]": {"in_quanta_of_2e2_over_h_per_nm_of_width": 19.8, "per_area_of_the_cross_section_per_fOhm_m2": 1.3, "the_bulk's_per_fOhm_m2": 1.89, "over_the_bulk's": 0.684, "over_the_bare_film's": 0.8, "quanta_with_the_chemical_potential_shifted_by_eV": {"-0.2": 20.0, "-0.1": 20.3, "+0.1": 18.8, "+0.2": 17.9}, "conductivity_over_the_bulk's_if_all_states_had_one_lifetime": 0.52}}, "density_of_states_at_the_chemical_potential_per_eV_and_atom_of_the_conductor": 1.32, "the_bulk's_density_of_states": 1.55, "mean_of_the_two_faces'_work_functions_eV": 4.39, "adsorption_energy_eV_per_atom": -1.46, "moments_in_the_atoms'_spheres_muB": "none"}}, "agreement_on_the_conductance_per_area": {"[1-1-1]": {"range_across_methods_as_percent_of_their_mean": 10, "it_is": "below the bulk's in every method"}, "[001]": {"range_across_methods_as_percent_of_their_mean": 9, "it_is": "below the bulk's in every method"}}, "inside_the_film": {"about": "In r²SCAN. The shares of the conductance along [1-1-1] weigh each state by its projections on the atoms' spheres, which favour d orbitals.", "layers": 5, "spacings_of_the_top_layers_in_the_bulk_and_here_A": [[2.347, 2.389], [2.348, 2.318], [2.348, 2.362]], "the_cover": {"atoms_per_nm2": 6.4, "height_over_the_conductor's_highest_atom_A": 0.71, "bonds_within_1.25_times_its_shortest_A": {"Nb": [1.96, 1.96, 2.44]}, "percent_of_the_conductance": 0.8}, "percent_of_the_conductance_by_layer_from_the_top": [["Nb2", 14.8], ["Nb2", 17.0], ["Nb2", 21.1], ["Nb2", 20.8], ["Nb2", 25.5]]}, "structure_in_r²SCAN": {"repeat_A": [[1.9167, 2.7107, 0.0], [-3.8334, 2.7106, 0.0]], "currents'_directions": {"[1-1-1]": [1.0, 0.0, 0.0], "[001]": [0.577, 0.816, 0.0]}, "atoms_A": [["Nb", -0.092, 0.044, 7.631], ["Nb", 0.866, 1.399, 9.882], ["Nb", -0.093, 0.045, 12.224], ["Nb", 0.864, 1.401, 14.411], ["Nb", -0.097, 0.048, 16.771], ["Nb", -1.05, 2.755, 7.636], ["Nb", -0.092, 4.11, 9.855], ["Nb", -1.052, 2.756, 12.238], ["Nb", -0.096, 4.112, 14.686], ["Nb", -1.055, 2.758, 17.104], ["N", 0.853, 1.408, 17.812]], "their_moments_muB": [0.01, 0.01, 0.02, 0.01, 0.01, 0.02, 0.02, 0.01, 0.02, 0.41, 0.01]}, "notes_on_the_results": {"doubts": ["It has moments in r²SCAN, unlike the bulk in these runs. r²SCAN tends to overestimate a metal's moments, so they may be too large or spurious.", "The methods differ by over half on the largest moment, which is part of their spread."]}, "run_times": ["r²SCAN relaxation of a bulk crystal, in VASP, 2 runs (1 atoms): 17 to 34 s each on 16 vCPUs (AMD EPYC).", "r²SCAN bands of a bulk crystal, in VASP (1 atoms): 292 s on 16 vCPUs (Intel Xeon).", "PBEsol relaxation of a bulk crystal, in VASP, 2 runs (1 atoms): 4 to 11 s each on 16 vCPUs (AMD EPYC).", "PBEsol bands of a bulk crystal, in VASP (1 atoms): 96 s on 16 vCPUs (AMD EPYC).", "RPBE relaxation of a bulk crystal, in VASP, 2 runs (1 atoms): 6 to 15 s each on 16 vCPUs (AMD EPYC, Intel Xeon).", "RPBE bands of a bulk crystal, in VASP (1 atoms): 129 s on 16 vCPUs (AMD EPYC).", "PBEsol relaxation of a film, in VASP, 9 runs (5 to 11 atoms): 106 to 1,808 s each on 16 vCPUs (AMD EPYC, Intel Xeon).", "r²SCAN relaxation of a film, in VASP, 3 runs (5 to 11 atoms): 284 to 6,309 s each on 16 vCPUs (AMD EPYC, Intel Xeon).", "r²SCAN single point of a film, in VASP, 6 runs (5 to 11 atoms): 312 to 2,026 s each on 16 vCPUs (AMD EPYC, Intel Xeon).", "r²SCAN bands of a film, in VASP, 2 runs (5 to 11 atoms): 485 to 5,967 s each on 16 vCPUs (Intel Xeon).", "r²SCAN single point of a bulk crystal, in VASP (1 atoms): 78 s on 16 vCPUs (AMD EPYC).", "PBEsol bands of a film, in VASP, 2 runs (5 to 11 atoms): 180 to 1,656 s each on 16 vCPUs (AMD EPYC, Intel Xeon).", "PBEsol single point of a bulk crystal, in VASP (1 atoms): 40 s on 16 vCPUs (Intel Xeon).", "RPBE bands of a film, in VASP, 2 runs (5 to 11 atoms): 294 to 1,941 s each on 16 vCPUs (AMD EPYC, Intel Xeon).", "RPBE single point of a bulk crystal, in VASP (1 atoms): 26 s on 16 vCPUs (AMD EPYC).", "PBEsol relaxation of a film, in VASP, which ended unfinished, 3 runs (11 atoms): 2,440 to 3,531 s each on 16 vCPUs (AMD EPYC, Intel Xeon).", "r²SCAN relaxation of a molecule, in VASP, 2 runs (2 atoms): 21 to 35 s each on 16 vCPUs (AMD EPYC).", "r²SCAN single point of a molecule, in VASP (2 atoms): 20 s on 16 vCPUs (AMD EPYC).", "PBEsol single point of a film, in VASP, 2 runs (5 to 11 atoms): 134 to 504 s each on 16 vCPUs (AMD EPYC).", "PBEsol relaxation of a molecule, in VASP, 2 runs (2 atoms): 8 to 25 s each on 16 vCPUs (AMD EPYC, Intel Xeon).", "PBEsol single point of a molecule, in VASP (2 atoms): 11 s on 16 vCPUs (AMD EPYC).", "RPBE single point of a film, in VASP, 2 runs (5 to 11 atoms): 106 to 842 s each on 16 vCPUs (AMD EPYC).", "RPBE relaxation of a molecule, in VASP, 2 runs (2 atoms): 7 to 18 s each on 16 vCPUs (AMD EPYC, Intel Xeon).", "RPBE single point of a molecule, in VASP (2 atoms): 19 s on 16 vCPUs (AMD EPYC)."]}